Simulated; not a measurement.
{"formula": "C18H17ClN2O2", "space_group": "P-1", "property": "electric field gradients and quadrupole couplings", "method": {"name": "r²SCAN+rVV10", "program": "dft", "known_error": "In our tests on 74 crystals, 83 quadrupole couplings of various elements lay typically 10% from the measured ones, and within 25% four times in five, though small ones can be far off."}, "notes": ["The gradients are for atoms at rest. Vzz is the tensor's principal value of largest size. A coupling is the size of eQVzz/h, for the isotope's tabulated quadrupole moment Q (Stone, IAEA, INDC(NDS)-0833, 2021). A site's number counts its element's sites in the structure's order.", "Our tests had no ²H, and no ¹⁴N in a molecule. Where water or a CH₃, NH₃ or NH₄ group turns, a measured coupling is an average, and can be far smaller."], "caution": "Some of these results are doubtful; see the notes after them.", "structure": {"cell": {"a": 7.471, "b": 9.795, "c": 11.085, "alpha": 109.17, "beta": 99.77, "gamma": 96.19}, "sites": [["C", "2i", 0.0859, 0.3281, 0.4813], ["C", "2i", 0.0978, 0.3482, 0.2654], ["C", "2i", 0.1201, 1.0241, 0.374], ["C", "2i", 0.1203, 0.116, 0.2986], ["C", "2i", 0.1393, 0.8791, 0.3213], ["C", "2i", 0.1337, 0.0511, 0.1664], ["C", "2i", 0.1591, 0.8168, 0.1922], ["C", "2i", 0.1531, 0.9066, 0.1161], ["C", "2i", 0.1876, 0.6673, 0.1427], ["C", "2i", 0.2841, 0.3924, 0.891], ["C", "2i", 0.3115, 0.2451, 0.8857], ["C", "2i", 0.3588, 0.9323, 0.8484], ["C", "2i", 0.3483, 0.1505, 0.778], ["C", "2i", 0.377, 0.7866, 0.8207], ["C", "2i", 0.3719, 0.9998, 0.7559], ["C", "2i", 0.4083, 0.7039, 0.6996], ["C", "2i", 0.4052, 0.9173, 0.6349], ["C", "2i", 0.4221, 0.7716, 0.6087], ["H", "2i", -0.0221, 0.3051, 0.1836], ["H", "2i", 0.0598, 0.6876, 0.5132], ["H", "2i", 0.139, 0.4453, 0.5151], ["H", "2i", 0.1053, 0.067, 0.4743], ["H", "2i", 0.084, 0.4585, 0.3235], ["H", "2i", 0.1395, 0.8116, 0.3817], ["H", "2i", 0.1296, 0.1158, 0.1038], ["H", "2i", 0.1641, 0.2856, 0.5487], ["H", "2i", 0.1844, 0.6032, 0.2065], ["H", "2i", 0.1643, 0.86, 0.0151], ["H", "2i", 0.2223, 0.3554, 0.2265], ["H", "2i", 0.2982, 0.2173, 0.971], ["H", "2i", 0.3335, 0.9949, 0.9426], ["H", "2i", 0.3628, 0.7328, 0.8909], ["H", "2i", 0.3607, 0.1898, 0.6981], ["H", "2i", 0.4191, 0.5894, 0.6774], ["H", "2i", 0.415, 0.9671, 0.5618], ["O", "2i", 0.2492, 0.4651, 1.0103], ["O", "2i", 0.2889, 0.4434, 0.8055], ["N", "2i", 0.1094, 0.2606, 0.3489], ["N", "2i", 0.2206, 0.6107, 0.0281], ["Cl", "2i", 0.4561, 0.6707, 0.4551]], "relaxed_in": "r²SCAN+rVV10", "starting_structure": "a measured one from the Crystallography Open Database"}, "values": {"sites": {"C1": {"Vzz_1e21_V_per_m2": 3.0, "asymmetry": 0.21}, "C2": {"Vzz_1e21_V_per_m2": 3.04, "asymmetry": 0.09}, "C3": {"Vzz_1e21_V_per_m2": 1.62, "asymmetry": 0.5}, "C4": {"Vzz_1e21_V_per_m2": -2.69, "asymmetry": 0.84}, "C5": {"Vzz_1e21_V_per_m2": 3.1, "asymmetry": 0.19}, "C6": {"Vzz_1e21_V_per_m2": 1.88, "asymmetry": 0.5}, "C7": {"Vzz_1e21_V_per_m2": 1.48, "asymmetry": 0.71}, "C8": {"Vzz_1e21_V_per_m2": 3.22, "asymmetry": 0.11}, "C9": {"Vzz_1e21_V_per_m2": 3.18, "asymmetry": 0.29}, "C10": {"Vzz_1e21_V_per_m2": -3.51, "asymmetry": 0.67}, "C11": {"Vzz_1e21_V_per_m2": 1.94, "asymmetry": 0.89}, "C12": {"Vzz_1e21_V_per_m2": 2.81, "asymmetry": 0.14}, "C13": {"Vzz_1e21_V_per_m2": 3.65, "asymmetry": 0.35}, "C14": {"Vzz_1e21_V_per_m2": 3.39, "asymmetry": 0.16}, "C15": {"Vzz_1e21_V_per_m2": 2.78, "asymmetry": 0.26}, "C16": {"Vzz_1e21_V_per_m2": 2.73, "asymmetry": 0.27}, "C17": {"Vzz_1e21_V_per_m2": 2.43, "asymmetry": 0.16}, "C18": {"Vzz_1e21_V_per_m2": -3.66, "asymmetry": 0.72}, "H1": {"Vzz_1e21_V_per_m2": 2.71, "asymmetry": 0.05, "isotope": "2H", "quadrupole_coupling_size_MHz": 0.187, "highest_NQR_line_MHz": 0.143}, "H2": {"Vzz_1e21_V_per_m2": 2.68, "asymmetry": 0.06, "isotope": "2H", "quadrupole_coupling_size_MHz": 0.185, "highest_NQR_line_MHz": 0.142}, "H3": {"Vzz_1e21_V_per_m2": 2.79, "asymmetry": 0.07, "isotope": "2H", "quadrupole_coupling_size_MHz": 0.193, "highest_NQR_line_MHz": 0.148}, "H4": {"Vzz_1e21_V_per_m2": 2.93, "asymmetry": 0.09, "isotope": "2H", "quadrupole_coupling_size_MHz": 0.202, "highest_NQR_line_MHz": 0.157}, "H5": {"Vzz_1e21_V_per_m2": 2.82, "asymmetry": 0.1, "isotope": "2H", "quadrupole_coupling_size_MHz": 0.195, "highest_NQR_line_MHz": 0.151}, "H6": {"Vzz_1e21_V_per_m2": 2.88, "asymmetry": 0.06, "isotope": "2H", "quadrupole_coupling_size_MHz": 0.199, "highest_NQR_line_MHz": 0.152}, "H7": {"Vzz_1e21_V_per_m2": 2.93, "asymmetry": 0.09, "isotope": "2H", "quadrupole_coupling_size_MHz": 0.203, "highest_NQR_line_MHz": 0.157}, "H8": {"Vzz_1e21_V_per_m2": 2.78, "asymmetry": 0.06, "isotope": "2H", "quadrupole_coupling_size_MHz": 0.192, "highest_NQR_line_MHz": 0.147}, "H9": {"Vzz_1e21_V_per_m2": 2.74, "asymmetry": 0.06, "isotope": "2H", "quadrupole_coupling_size_MHz": 0.189, "highest_NQR_line_MHz": 0.145}, "H10": {"Vzz_1e21_V_per_m2": 2.9, "asymmetry": 0.04, "isotope": "2H", "quadrupole_coupling_size_MHz": 0.2, "highest_NQR_line_MHz": 0.152}, "H11": {"Vzz_1e21_V_per_m2": 2.69, "asymmetry": 0.06, "isotope": "2H", "quadrupole_coupling_size_MHz": 0.186, "highest_NQR_line_MHz": 0.142}, "H12": {"Vzz_1e21_V_per_m2": 2.91, "asymmetry": 0.08, "isotope": "2H", "quadrupole_coupling_size_MHz": 0.201, "highest_NQR_line_MHz": 0.155}, "H13": {"Vzz_1e21_V_per_m2": 2.89, "asymmetry": 0.07, "isotope": "2H", "quadrupole_coupling_size_MHz": 0.2, "highest_NQR_line_MHz": 0.153}, "H14": {"Vzz_1e21_V_per_m2": 2.7, "asymmetry": 0.05, "isotope": "2H", "quadrupole_coupling_size_MHz": 0.187, "highest_NQR_line_MHz": 0.142}, "H15": {"Vzz_1e21_V_per_m2": 2.77, "asymmetry": 0.05, "isotope": "2H", "quadrupole_coupling_size_MHz": 0.192, "highest_NQR_line_MHz": 0.146}, "H16": {"Vzz_1e21_V_per_m2": 2.88, "asymmetry": 0.05, "isotope": "2H", "quadrupole_coupling_size_MHz": 0.199, "highest_NQR_line_MHz": 0.152}, "H17": {"Vzz_1e21_V_per_m2": 2.89, "asymmetry": 0.08, "isotope": "2H", "quadrupole_coupling_size_MHz": 0.2, "highest_NQR_line_MHz": 0.154}, "O1": {"Vzz_1e21_V_per_m2": 17.7, "asymmetry": 0.45, "isotope": "17O", "quadrupole_coupling_size_MHz": 11.0, "highest_NQR_line_MHz": 3.17}, "O2": {"Vzz_1e21_V_per_m2": -14.4, "asymmetry": 0.1, "isotope": "17O", "quadrupole_coupling_size_MHz": 8.89, "highest_NQR_line_MHz": 2.66}, "N1": {"Vzz_1e21_V_per_m2": -10.2, "asymmetry": 0.03, "isotope": "14N", "quadrupole_coupling_size_MHz": 5.03, "highest_NQR_line_MHz": 3.81}, "N2": {"Vzz_1e21_V_per_m2": 11.6, "asymmetry": 0.87, "isotope": "14N", "quadrupole_coupling_size_MHz": 5.71, "highest_NQR_line_MHz": 5.52}, "Cl": {"Vzz_1e21_V_per_m2": 34.4, "asymmetry": 0.12, "Vzz_axis": "towards a neighbouring C", "isotope": "35Cl", "quadrupole_coupling_size_MHz": 67.9, "highest_NQR_line_MHz": 34.0}}}, "ground_state": {"method": "r²SCAN+rVV10", "program": "dft", "energy_above_hull_meV_per_atom": 272, "magnetic_order": "none"}, "notes_on_the_results": {"notes": ["By Löwdin's projections, Cl's p orbital along the axis of Vzz holds 1.28 electrons, and the two across it 1.94 each on average. These counts move charge from anions to cations, so they compare only between sites with like neighbours, and to about 0.03 electron. In our tests such counts followed large changes of a gradient, but not always those of about 10%.", "Where the asymmetry is near 1, Vzz's sign and axis say little.", "The remaining notes are on the crystal's structure and ground state.", "Its volume ends 8% smaller and its cell's a ends 8% shorter than in the measured structure from which it began. The calculation leaves out thermal and zero-point expansion.", "In our tests on crystals of molecules, so narrow a gap in r²SCAN+rVV10 was typically 25 to 40% narrower than HSE06's, which may itself be too narrow."]}, "run_times": {"this_property": ["r²SCAN+rVV10 single point with electric field gradients (80 atoms, 60 k-points): 78 s on 16 vCPUs (Intel Xeon).", "r²SCAN+rVV10 single point (80 atoms, 60 k-points): 75 s on 16 vCPUs (Intel Xeon).", "Together these used 41 vCPU-minutes."]}}